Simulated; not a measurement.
{"property": "binding of a point defect to a dislocation", "host": "GaP", "host_structure": "zinc-blende", "dislocation": "30° Shockley partial", "burgers_vector": "1/6⟨112⟩, 2.23 Å long", "line": "⟨110⟩", "glide_plane": "{111}", "core": "P core", "form": "glide set, with its core atoms paired along the line", "defect": "C in place of Ga", "series": ["Substitutes for Ga, and its vacancy, at the 30° Shockley partial (P core) in GaP, by defect", "C in place of Ga at the dislocations of GaP, by dislocation"], "definition": "The defect's energy in the perfect crystal less that at its best place found at the core, each over the same cell without it, so that a positive value means attraction. The defect is defined by the atoms added and removed, and may take any shape. The main value has the Fermi level at the middle of each method's own gap, and on each side the charge that HSE06 makes stable there, among those found. The cores' own bands keep their filling. The guest has left its site and is bonded to Ga, as when it changes places with a neighbour, but only in the perfect crystal. No start had the guest and that neighbour far apart, which may be lower still.", "cell": "A periodic cell of 576 atoms, 15.4 Å long along the line, has two straight dislocations of opposite sign, joined by a ribbon of intrinsic stacking fault. Each lies 19 Å from the nearest other, and the cell was strained to cancel its mean stress, except along the line. The two cores are chemically unlike, and can carry opposite charges, which shifts each one's electrostatic potential. One dislocation takes the defect.", "method": "Plane-wave PAW DFT in our DFT code, at 0 K, with no vibrations or spin–orbit coupling. Every run has a cutoff of 330 eV (the middle of its fade, and below the program's default for many elements) and Gaussian smearing of 0.01 eV. r²SCAN relaxed the structures, at its own lattice. The values in HSE06 and a dielectric-dependent r²SCAN hybrid (10.7% exact exchange, which is 1/ε∞ in r²SCAN) are single points on those. Each supercell's energy follows our DFT code's search for lower electronic states, magnetic ones included. The reference is a perfect supercell of 576 atoms with the same length along the line. Forces are under 0.02 eV/Å, at the k-point (¼, ¼, ¼). Charged cells have Kumagai and Oba's correction, with r²SCAN's static permittivity (a mean of 11.4), and the two cells are aligned by the potential at the atoms farthest from the cores. A charge counts only where our own test finds its carriers bound to the defect, and not spread through the cell or along a core. A carrier that only a hybrid's own relaxation would trap is missed.", "search": "At the core the learned potential PET-MAD made 67 relaxations, from unlike sites and from random leaps. At each charge of the main search another learned potential relaxed 47 starts. DFT relaxed 48 structures: the lowest of those and some sites picked for their strain or bonding, and at other charges its own lowest and some with a bond opened, and some in which the guest had changed places with a neighbour, on selected bonds only. The perfect crystal was searched likewise, with 12 in DFT, some from such a change of places.", "known_errors": "This kind of calculation missed its small check against measurements. In Si, r²SCAN binds neutral O 44% and neutral B 90% more strongly than measured, and neutral Au 53% more weakly, though measurements average over sites. A weaker check of sites, mostly against images of nitride alloys, passed with 9 of 10: in eight cases in GaN, AlN and diamond (four from one experiment) r²SCAN puts the solute on the observed side of the core, as its size alone would, and in GaN it picks the dislocation that gathers more Al, but not the one that gathers more Mg. Binding energies in other hosts, and the charge levels, are unchecked. In 15 repeats, a cell with 1.8 times the atoms changed r²SCAN's binding by 0.025 eV (3%) on average, and by up to 0.08 eV (20%) for a charged dopant in GaAs. In 5, a longer line changed it by 0.016 eV (1%) on average. In 29 random cases, two searches from different seeds, one twice as wide and neither with exchanges of atoms, gave main values within 0.05 eV in 25. For a vacancy and an interstitial in SiC they differed by 0.6 and 0.7 eV (19 and 66%). In 6 cases the energy at some charge differed by over 0.1 eV, so the other charges and the levels are less sure. On 67 bindings in 14 semiconductors, r²SCAN in VASP differed by 0.024 eV (2%) on average, and at most by 0.18 eV (43%), for Cu in InP. That leaves out five in which VASP ended in another spin state, and those in which it gave no value. In 58 tests of r²SCAN, PBEsol and RPBE on small cells, these settings gave forces within 0.5% of those at 600 eV with the default cores.", "doubts": ["A charged defect's binding here includes the electrostatic potential of a charged line, which depends on the distance to the other core, and in a real crystal on its screening."], "charge": {"at_the_core": -1, "in_the_perfect_crystal": 1}, "binding_energy_eV": {"r²SCAN": 1.08, "HSE06": 0.87, "dielectric-dependent r²SCAN hybrid": 1.05}, "agreement": "All find attraction. They span 0.21 eV, or 21% of their mean size.", "by_charge": {"+1": {"r²SCAN at the core": "1 P + 3 Ga at 1.79–2.13 Å, 0.0 μB", "r²SCAN in the perfect crystal": "1 P + 3 Ga at 1.82–2.14 Å, 0.0 μB", "binding_eV": {"r²SCAN": 0.73, "HSE06": 0.75}}, "0": {"r²SCAN at the core": "3 P at 1.83–1.84 Å, 1.0 μB", "r²SCAN in the perfect crystal": "1 P + 3 Ga at 1.83–2.12 Å, 1.0 μB", "binding_eV": {"r²SCAN": 0.99, "HSE06": 1.01}}, "−1": {"r²SCAN at the core": "3 P at 1.76–1.81 Å, 0.0 μB", "r²SCAN in the perfect crystal": "3 P at 1.82–1.83 Å, 0.0 μB", "binding_eV": {"r²SCAN": 1.54, "HSE06": 1.56}}, "−2": {"r²SCAN at the core": "3 P at 1.78–1.83 Å, 1.0 μB, but not stable while the clean core is neutral, so the core itself may hold these carriers", "r²SCAN in the perfect crystal": "not calculated"}, "−3": {"r²SCAN at the core": "3 P at 1.77–1.81 Å, 0.0 μB, but not stable while the clean core is neutral, so the core itself may hold these carriers", "r²SCAN in the perfect crystal": "not calculated"}}, "charge_levels": {"about": "Transitions between the charges that count, in eV above the perfect crystal's valence edge, so with no shallow, hydrogen-like ones. HSE06 has only the charges that r²SCAN makes stable, or nearly so, in or near its gap, at the core or in the crystal. The core's are given only within the window in which the clean core stays neutral, as judged by the clean array's bands and by opening a bond to trap two carriers.", "r²SCAN": {"crystal's_gap": 1.85, "in_the_perfect_crystal": {"+1/0": 1.11, "0/−1": 1.2}, "window": [0.29, 1.0], "at_the_core": {"+1/−1": 0.75}, "binding_eV_with_the_Fermi_level_at_the_window's_ends": [0.73, 1.23]}, "HSE06": {"crystal's_gap": 2.23, "in_the_perfect_crystal": {"+1/−1": 1.46}, "window": [0.36, 1.34], "at_the_core": {"+1/−1": 1.06}, "binding_eV_with_the_Fermi_level_at_the_window's_ends": [0.75, 1.32]}}, "by_place": {"about": "r²SCAN's binding at each unlike place that it relaxed, with the charge +1 there and in the perfect crystal. It leaves out 3 where the defect didn't hold that charge or the other dislocation changed, which may be lower. In the crystal the guest has changed places with a neighbour, so a place where it has kept its site is omitted, unless that is the best. Where the guest has left its site, x and y are its own, and the volume is that site's.", "columns": ["x from the core's middle (Å)", "y", "the clean site's volume (% over the crystal's)", "nearest atoms", "binding (eV)"], "rows": [[0.9, -4.1, -2.9, "1 P + 3 Ga at 1.79–2.13 Å", 0.73], [0.8, -3.9, 0.5, "1 P + 3 Ga at 1.78–2.12 Å", 0.45], [0.8, -3.9, 1.0, "1 P + 3 Ga at 1.80–2.14 Å", 0.38], [-0.1, -0.8, 9.5, "2 P + 2 Ga at 1.92–2.15 Å", -0.72]]}, "structures_in_r²SCAN": {"about": "Of the main states. Atoms are given in Å from the guest, with z along the line, and at the core y normal to {111}. The crystal's nearest neighbours are 2.36 Å apart. A Löwdin charge depends on its basis, and suits only a comparison of the two places.", "clean_core": {"period_ang": 7.71, "in_7.71_ang_of_line": {"rings_of_3_4_5_or_7_atoms": {"5": 3}, "atoms_without_their_four_usual_neighbours": {"P bonded to 3 Ga and 1 P": 2}}, "shortest_and_longest_bonds_ang": {"Ga–P": [2.31, 2.46], "P–P": [2.26, 2.26]}, "least_and_greatest_bond_angle_deg": [90, 126]}, "at_the_core": {"ang_from_the_core's_middle": 3.0, "side": "the extra half-plane's (compressed)", "clean_site's_Voronoi_volume_percent_over_the_crystal's": 0.5, "clean_site's_neighbours": {"P": 4}, "electron's_potential_energy_at_the_clean_site_over_the_far_atoms'_eV": -0.19, "nearest_atoms": "3 P at 1.76–1.81 Å", "ang_off_its_site": 0.81, "host_atoms_that_moved_over_0.3_bonds": 0, "Lowdin_charge_e": -0.74, "moment_added_to_the_cell_muB": 0.0, "charge_correction_eV": 0.06, "atoms": ["C 0.00 0.00 0.00", "P 0.23 1.74 0.09", "P -1.59 -0.74 -0.43", "P 1.26 -0.86 0.97", "Ga 0.40 -0.15 3.04", "P 1.44 -0.75 -2.72", "P 0.40 2.13 2.39", "Ga -2.95 -0.07 1.39", "Ga -1.70 3.02 -0.33", "Ga -2.65 -0.07 -2.45", "Ga 3.54 -0.08 0.79", "Ga -1.73 -3.14 -0.67", "Ga 1.45 -3.22 1.00", "Ga 2.29 2.88 -1.07", "P -1.82 -0.88 3.26", "P -2.91 2.30 1.54", "P -2.58 2.30 -2.42"]}, "in_the_perfect_crystal": {"nearest_atoms": "1 P + 3 Ga at 1.82–2.14 Å", "ang_off_its_site": 2.14, "host_atoms_that_moved_over_0.3_bonds": 1, "Lowdin_charge_e": -0.74, "moment_added_to_the_cell_muB": 0.0, "charge_correction_eV": 0.07, "shape": "The guest has left its site and is bonded to Ga, as when it changes places with a neighbour.", "atoms": ["C 0.00 0.00 0.00", "P 0.00 -1.81 0.00", "Ga 1.96 0.84 0.00", "Ga -0.98 0.84 -1.70", "Ga -0.98 0.84 1.70", "P -2.07 -2.80 0.00", "P 1.04 -2.80 1.80", "P 1.04 -2.80 -1.80", "P -3.28 0.24 -1.90", "P 3.28 0.24 -1.90", "P -3.28 0.24 1.90", "P 3.28 0.24 1.90", "P 0.00 0.24 -3.80", "P 0.00 0.24 3.80", "P -1.08 3.25 1.88", "P -1.08 3.25 -1.88", "P 2.17 3.25 0.00"]}}, "run_times": ["r²SCAN relaxation of the host alone in the dipole's cell, with a search for lower electronic states, in our DFT code (576 atoms): 46 s on one H200.", "a search of a defect's sites and shapes, with the learned potential PET-MAD, 2 runs (576 atoms): 317 to 398 s each on 16 vCPUs (AMD EPYC 9755).", "r²SCAN relaxation of the defect in the dipole's cell, with a search for lower electronic states, in our DFT code, 48 runs (576 atoms): 42 to 230 s each on one H100.", "relaxations with a learned potential, and not DFT, 9 runs (576 atoms): 5 to 12 s each on one shared H100.", "r²SCAN relaxation of the host after the guest has left, in the dipole's cell, with a search for lower electronic states, in our DFT code, 7 runs (576 atoms): 45 to 72 s each on one H100.", "HSE06 single point of the defect in the dipole's cell, with a search for lower electronic states, in our DFT code, 5 runs (576 atoms): 87 to 103 s each on one H100.", "HSE06 single point of the host alone in the dipole's cell, with a search for lower electronic states, in our DFT code (576 atoms): 86 s on one H100.", "r²SCAN relaxation of carriers that the clean core traps, in the dipole's cell, with a search for lower electronic states, in our DFT code, 2 runs (576 atoms): 45 to 58 s each on one H200.", "HSE06 single point of carriers that the clean core traps, in the dipole's cell, with a search for lower electronic states, in our DFT code (576 atoms): 82 s on one H200.", "dielectric-dependent r²SCAN hybrid single point of the defect in the dipole's cell, with a search for lower electronic states, in our DFT code (576 atoms): 117 s on one H100.", "dielectric-dependent r²SCAN hybrid single point of the host alone in the dipole's cell, with a search for lower electronic states, in our DFT code (576 atoms): 116 s on one H200.", "r²SCAN relaxation of the host alone in the perfect supercell, with a search for lower electronic states, in our DFT code (576 atoms): 35 s on one H200.", "r²SCAN relaxation of the defect in the perfect supercell, with a search for lower electronic states, in our DFT code, 12 runs (576 atoms): 42 to 150 s each on one H100.", "HSE06 single point of the defect in the perfect supercell, with a search for lower electronic states, in our DFT code, 3 runs (576 atoms): 86 to 100 s each on one H100.", "HSE06 single point of the host alone in the perfect supercell, with a search for lower electronic states, in our DFT code (576 atoms): 79 s on one H200.", "dielectric-dependent r²SCAN hybrid single point of the defect in the perfect supercell, with a search for lower electronic states, in our DFT code (576 atoms): 120 s on one H100.", "dielectric-dependent r²SCAN hybrid single point of the host alone in the perfect supercell, with a search for lower electronic states, in our DFT code (576 atoms): 112 s on one H200."]}